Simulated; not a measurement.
{"material": "amorphous SiO₂/largely crystalline HfO₂ with an oxide layer of 50% Ce and 50% Li", "family": "dipole layers between amorphous silica and largely crystalline hafnia", "design": {"dopant": "Li", "codopant": "Ce", "share": 50}, "added_cations_1e14_per_cm2": {"Ce": 3.63, "Li": 3.63}, "method": "Learned potentials made this structure. NEP89 quenched the two films, and PET-MAD relaxed them, and then, with every mass set to 25 u, melted the middle of the stack at 5000 K, held it at 3200 K for 4.5 ps, cooled it to 1400 K in 9 ps and then to 100 K, and relaxed it. r²SCAN at 500 eV (PAW, Γ point, dipole correction) then relaxed it for up to 12 steps, towards 0.12 eV/Å. Atoms tagged 0 stayed where the potentials put them, and those tagged 2 moved as one body. The undoped stacks' and crystalline oxides' values were calculated beforehand in the DFT code, with the same PAW files. A threshold shift is the vacuum step of a blank, which is the same stack with a layer of HfO₂, less this stack's.", "check_against_measurements": "This method missed its check: for six elements, differences between mean shifts were 0.32 V off, where 0.25 was allowed and predicting no change gives 0.44. That supports a large change's direction, and not its size. The other quantities are unchecked. No measured shift was compared for Ce. No measured shift was compared for Li.", "limits": "There is no silicon channel, gate metal or fixed charge, and the layer was put at the interface by hand. The potentials have no explicit long-range electrostatics. PET-MAD's energies favour large dipoles more than r²SCAN's do, so it probably exaggerates differences between layers. The slab's free faces can set its gap. The melt's height is fixed by an assumed volume for each oxide, which the added thickness mostly repeats.", "note": "This is one small glass. Its step scatters from glass to glass by 0.6 to 1.2 V, depending on the layer, so only the mean of many is a prediction. A state's shares are as the DFT code divides it among the atoms, and another division would give other shares.", "zero_of_the_shifts": "The blank only adds HfO₂ to HfO₂, which should shift nothing, yet its vacuum step lies 0.26 ± 0.05 V from that of the stack with no layer, for an unknown cause. So the zero of these shifts is unsure by about that much, and those from the blank were mostly more negative than the measured ones.", "threshold_shift_of_all_cells_V": {"mean": -0.729, "standard_error": 0.064, "cells": 121, "mean_from_the_stack_with_no_layer": -0.467}, "r2SCAN": {"vacuum_step_hafnia_less_silica_eV": -1.482, "slab_gap_eV": 1.214, "highest_filled_state_shares": {"O": 0.93, "Si": 0.05, "Hf": 0.0, "Ce": 0.0, "Li": 0.02}, "lowest_empty_state_shares": {"O": 0.03, "Si": 0.0, "Hf": 0.0, "Ce": 0.97, "Li": 0.0}, "threshold_shift_V": 0.059, "largest_force_left_eV_per_angstrom": 0.087, "dopants": {"Ce": {"effective_coordination_number": 4.72, "oxygen_bond_angstrom": 2.235, "share_of_its_oxygens_on_Si": 0.56, "share_of_its_oxygens_on_Hf": 0.44}, "Li": {"effective_coordination_number": 3.36, "oxygen_bond_angstrom": 2.071, "share_of_its_oxygens_on_Si": 0.64, "share_of_its_oxygens_on_Hf": 0.36}}, "Si_O_Si_bridges": 40, "oxygens_on_one_Si": 16, "O_O_bonds": 0}, "structure_from_the_learned_potentials": {"cell_angstrom": [10.5, 10.5, 28.0], "elements": "O O Si O O O O O O Si Si O Si Si Si O O O Si O O O Si O O O Si Si O O Si O O O Si O Si O O Si O O O O O Si O Si O Si Si O O Si Si Si O O O O O Si O O O O Si Si O O O O Hf Hf O Hf O O Hf O Hf O O Hf Hf O Hf O Hf O O O O O O Hf O O O O O Hf O Hf O O Hf Hf O O Hf O O O O O O O O O Hf O O O O Hf O O Hf Hf Hf O O Hf O Hf Hf O O O O O Hf O Ce Li Ce Ce O O Li O O Ce O O O O Li O Li O", "tags": "100001000111110101000100000111101001000111011101100111001001000100101010111212121111222121222211111122111121212122212122121122121111222222221122111111111111111111", "positions_angstrom": [[6.322, 7.71, 12.22], [2.27, 1.735, 8.211], [4.449, 5.534, 6.013], [8.019, 7.15, 5.021], [8.524, 3.012, 6.245], [0.778, 4.499, 10.264], [5.318, 6.712, 5.273], [0.569, 9.319, 8.461], [6.514, 10.289, 7.511], [3.0, 0.804, 9.353], [0.008, 7.573, 11.84], [5.848, 8.387, 9.517], [10.483, 4.204, 14.844], [2.59, 1.362, 12.203], [6.81, 8.898, 8.329], [9.813, 4.08, 13.315], [5.598, 1.404, 5.648], [8.327, 9.069, 8.96], [6.651, 0.181, 5.913], [6.735, 7.722, 7.219], [9.37, 0.597, 7.664], [5.216, 4.468, 9.966], [8.494, 4.187, 7.358], [1.124, 5.967, 8.136], [9.398, 8.479, 6.712], [2.342, 7.92, 6.99], [1.857, 1.486, 6.623], [9.903, 3.563, 10.005], [4.47, 1.206, 9.916], [1.567, 7.457, 12.41], [8.812, 4.994, 12.356], [7.057, 4.287, 8.058], [3.852, 6.109, 12.68], [2.818, 5.676, 5.919], [5.484, 4.293, 8.403], [2.902, 2.961, 12.178], [4.62, 2.615, 6.146], [8.17, 0.663, 5.476], [8.886, 5.684, 6.942], [5.598, 8.592, 11.109], [9.388, 6.538, 12.491], [6.092, 10.138, 11.33], [1.88, 10.378, 6.391], [3.969, 8.376, 11.446], [10.174, 2.232, 10.775], [1.174, 5.97, 9.724], [4.791, 5.529, 7.609], [3.005, 7.066, 11.696], [5.089, 4.182, 14.305], [1.972, 9.331, 7.625], [1.638, 6.504, 6.67], [8.793, 4.494, 10.82], [1.364, 0.896, 13.135], [6.874, 7.403, 16.936], [9.27, 1.555, 6.341], [6.573, 7.714, 5.599], [0.138, 7.095, 10.288], [0.367, 1.914, 6.064], [4.869, 4.063, 5.414], [5.956, 2.283, 11.85], [4.868, 2.918, 7.747], [9.285, 6.987, 6.059], [3.149, 9.836, 8.617], [7.325, 4.844, 12.977], [9.59, 3.572, 8.386], [6.321, 9.27, 5.126], [5.18, 0.96, 11.39], [9.541, 9.507, 7.968], [2.081, 0.795, 10.699], [3.066, 2.214, 5.826], [2.65, 6.343, 10.286], [0.346, 6.641, 5.668], [5.116, 4.38, 18.9], [8.205, 4.674, 18.858], [10.177, 0.516, 19.268], [3.131, 0.681, 21.442], [6.953, 1.979, 15.695], [8.381, 9.773, 20.963], [3.304, 1.363, 17.324], [6.63, 7.368, 22.976], [10.443, 1.849, 17.346], [6.756, 0.326, 19.257], [10.089, 5.748, 19.278], [6.452, 1.82, 17.8], [10.131, 5.929, 21.453], [3.127, 4.555, 22.927], [8.384, 3.264, 22.55], [2.985, 9.157, 14.488], [4.882, 8.516, 22.547], [7.549, 8.949, 17.034], [1.382, 7.045, 21.161], [4.88, 1.799, 21.156], [4.882, 7.047, 21.158], [3.129, 9.805, 22.91], [9.8, 3.421, 18.414], [8.524, 9.858, 18.78], [3.223, 2.527, 15.752], [1.366, 0.308, 17.034], [9.319, 10.38, 14.759], [10.097, 8.534, 18.372], [10.13, 7.367, 22.976], [3.131, 5.928, 21.453], [2.989, 0.401, 19.245], [1.231, 4.511, 18.857], [8.145, 6.533, 17.587], [1.716, 2.748, 18.065], [6.63, 5.931, 21.45], [3.368, 4.421, 15.292], [10.135, 2.114, 22.97], [4.222, 4.823, 17.106], [8.381, 8.519, 22.548], [3.186, 5.482, 19.293], [8.386, 4.523, 20.97], [1.385, 1.799, 21.151], [1.377, 9.77, 20.963], [6.857, 3.128, 19.366], [6.633, 9.811, 22.919], [2.558, 8.284, 18.244], [4.886, 9.772, 20.964], [10.136, 4.557, 22.927], [1.388, 9.694, 18.827], [3.131, 2.111, 22.976], [6.544, 5.746, 19.417], [5.404, 7.513, 17.655], [4.877, 4.521, 20.971], [4.88, 3.264, 22.551], [8.506, 0.867, 17.388], [6.632, 4.558, 22.921], [3.504, 6.762, 17.46], [7.568, 0.04, 15.524], [10.185, 6.855, 17.07], [1.425, 5.806, 17.324], [8.38, 7.048, 21.159], [10.133, 0.68, 21.443], [6.631, 2.117, 22.972], [1.381, 8.514, 22.548], [6.631, 0.682, 21.444], [3.134, 7.365, 22.979], [10.13, 9.809, 22.918], [8.382, 1.798, 21.156], [1.506, 4.606, 14.586], [4.588, 2.543, 18.372], [1.384, 3.263, 22.549], [1.381, 4.519, 20.968], [5.011, 4.182, 12.032], [8.041, 8.298, 12.812], [0.878, 9.608, 14.402], [7.108, 4.355, 15.177], [3.542, 6.629, 15.487], [5.085, 0.426, 17.122], [4.91, 9.846, 18.975], [10.32, 2.772, 15.615], [0.212, 7.981, 15.602], [4.769, 8.057, 14.203], [10.034, 9.031, 12.272], [6.852, 4.126, 17.25], [4.006, 0.611, 12.472], [6.617, 6.743, 15.466], [0.068, 0.544, 11.395], [6.303, 9.477, 14.464], [1.002, 3.447, 12.046], [9.548, 5.255, 15.698]]}, "structure_after_r2SCAN": {"cell_angstrom": [10.5, 10.5, 28.0], "elements": "O O Si O O O O O O Si Si O Si Si Si O O O Si O O O Si O O O Si Si O O Si O O O Si O Si O O Si O O O O O Si O Si O Si Si O O Si Si Si O O O O O Si O O O O Si Si O O O O Hf Hf O Hf O O Hf O Hf O O Hf Hf O Hf O Hf O O O O O O Hf O O O O O Hf O Hf O O Hf Hf O O Hf O O O O O O O O O Hf O O O O Hf O O Hf Hf Hf O O Hf O Hf Hf O O O O O Hf O Ce Li Ce Ce O O Li O O Ce O O O O Li O Li O", "tags": "100001000111110101000100000111101001000111011101100111001001000100101010111212121111222121222211111122111121212122212122121122121111222222221122111111111111111111", "positions_angstrom": [[6.277, 7.705, 12.163], [2.27, 1.735, 8.211], [4.449, 5.534, 6.013], [8.019, 7.15, 5.021], [8.524, 3.012, 6.245], [0.741, 4.547, 10.286], [5.318, 6.712, 5.273], [0.569, 9.319, 8.461], [6.514, 10.289, 7.511], [2.993, 0.803, 9.344], [-0.064, 7.616, 11.799], [5.813, 8.411, 9.496], [10.381, 4.247, 14.778], [2.564, 1.383, 12.173], [6.81, 8.898, 8.329], [9.638, 4.112, 13.29], [5.598, 1.404, 5.648], [8.325, 9.068, 8.961], [6.651, 0.181, 5.913], [6.735, 7.722, 7.219], [9.37, 0.597, 7.664], [5.192, 4.489, 9.956], [8.494, 4.187, 7.358], [1.124, 5.967, 8.136], [9.398, 8.479, 6.712], [2.342, 7.92, 6.99], [1.857, 1.486, 6.623], [9.879, 3.601, 10.004], [4.453, 1.224, 9.914], [1.5, 7.526, 12.382], [8.71, 5.053, 12.289], [7.057, 4.287, 8.058], [3.763, 6.14, 12.664], [2.818, 5.676, 5.919], [5.484, 4.293, 8.403], [2.86, 2.988, 12.144], [4.62, 2.615, 6.146], [8.17, 0.663, 5.476], [8.886, 5.684, 6.942], [5.552, 8.613, 11.079], [9.324, 6.576, 12.449], [6.056, 10.151, 11.326], [1.88, 10.378, 6.391], [3.92, 8.417, 11.435], [10.165, 2.296, 10.812], [1.133, 6.006, 9.718], [4.791, 5.529, 7.609], [2.94, 7.117, 11.682], [5.022, 4.234, 14.246], [1.972, 9.331, 7.625], [1.638, 6.504, 6.67], [8.735, 4.536, 10.763], [1.324, 0.935, 13.1], [6.808, 7.443, 16.833], [9.27, 1.555, 6.341], [6.573, 7.714, 5.599], [0.082, 7.132, 10.252], [0.367, 1.914, 6.064], [4.869, 4.063, 5.414], [5.936, 2.313, 11.83], [4.868, 2.918, 7.747], [9.285, 6.987, 6.059], [3.149, 9.836, 8.617], [7.204, 4.926, 12.877], [9.59, 3.572, 8.386], [6.321, 9.27, 5.126], [5.162, 0.985, 11.382], [9.541, 9.507, 7.968], [2.064, 0.793, 10.683], [3.066, 2.214, 5.826], [2.603, 6.401, 10.274], [0.346, 6.641, 5.668], [5.023, 4.411, 18.795], [8.127, 4.715, 18.747], [10.09, 0.566, 19.155], [3.045, 0.717, 21.325], [6.904, 2.036, 15.562], [8.295, 9.809, 20.847], [3.228, 1.412, 17.209], [6.544, 7.404, 22.86], [10.362, 1.887, 17.262], [6.668, 0.37, 19.138], [10.012, 5.797, 19.157], [6.376, 1.859, 17.679], [10.044, 5.965, 21.337], [3.041, 4.59, 22.81], [8.298, 3.3, 22.433], [2.986, 9.203, 14.434], [4.796, 8.552, 22.431], [7.482, 8.982, 16.915], [1.296, 7.081, 21.044], [4.793, 1.835, 21.04], [4.795, 7.083, 21.042], [3.043, 9.841, 22.793], [9.723, 3.465, 18.314], [8.44, 9.898, 18.676], [3.123, 2.601, 15.656], [1.287, 0.348, 16.921], [9.285, 10.437, 14.679], [10.005, 8.586, 18.281], [10.043, 7.403, 22.859], [3.045, 5.964, 21.337], [2.919, 0.432, 19.122], [1.148, 4.541, 18.746], [8.063, 6.577, 17.498], [1.628, 2.774, 17.973], [6.544, 5.967, 21.334], [3.272, 4.489, 15.192], [10.049, 2.15, 22.853], [4.121, 4.86, 17.006], [8.295, 8.554, 22.432], [3.101, 5.532, 19.184], [8.3, 4.559, 20.854], [1.299, 1.834, 21.035], [1.29, 9.806, 20.846], [6.773, 3.171, 19.244], [6.547, 9.846, 22.803], [2.419, 8.301, 18.125], [4.8, 9.807, 20.847], [10.05, 4.593, 22.811], [1.304, 9.747, 18.718], [3.045, 2.147, 22.86], [6.455, 5.78, 19.296], [5.326, 7.569, 17.525], [4.79, 4.557, 20.854], [4.794, 3.3, 22.435], [8.422, 0.903, 17.282], [6.545, 4.593, 22.805], [3.419, 6.803, 17.375], [7.531, 0.09, 15.413], [10.12, 6.898, 17.007], [1.354, 5.822, 17.209], [8.293, 7.084, 21.042], [10.047, 0.715, 21.327], [6.545, 2.153, 22.856], [1.295, 8.55, 22.431], [6.545, 0.718, 21.328], [3.047, 7.401, 22.863], [10.044, 9.844, 22.802], [8.296, 1.834, 21.04], [1.398, 4.632, 14.464], [4.51, 2.58, 18.249], [1.298, 3.299, 22.433], [1.295, 4.555, 20.852], [4.926, 4.195, 12.0], [7.944, 8.436, 12.805], [0.832, 9.637, 14.33], [7.066, 4.385, 15.079], [3.463, 6.68, 15.406], [5.014, 0.478, 16.976], [4.837, 9.919, 18.869], [10.219, 2.816, 15.538], [0.139, 8.019, 15.541], [4.727, 8.088, 14.138], [9.957, 9.073, 12.229], [6.787, 4.138, 17.137], [3.983, 0.651, 12.466], [6.557, 6.763, 15.371], [0.008, 0.594, 11.391], [6.348, 9.473, 14.335], [0.916, 3.427, 12.059], [9.463, 5.298, 15.645]]}, "run_times": ["melt and quench of 2 cells with the learned potential PET-MAD, 64 runs (162 atoms): 2,129 to 5,358 s each on 4 vCPUs (AMD EPYC, Intel Xeon).", "r²SCAN relaxation, 128 runs (162 atoms): 332 to 5,263 s each on 16 vCPUs (AMD EPYC, Intel Xeon).", "HSE06 single point, 4 runs (162 atoms): 456 to 1,578 s each on 16 vCPUs (AMD EPYC, Intel Xeon)."]}